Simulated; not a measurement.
{"formula": "LiYF4", "space_group": "I4_1/a", "property": "the elastic constants, and the bulk, shear and Young's moduli", "method": {"name": "small strains, starting from the crystal as relaxed in PBE", "program": "our DFT code", "run_in": "PBE", "as_run": ["Our DFT code strained the relaxed crystal, in PBE."], "in_general": "The cell is strained slightly along each independent direction, its atoms are relaxed, and the elastic constants are read from the stresses, in the ground state's own method and magnetic order. The moduli are Hill's means for a dense polycrystal at 0 K. They say how a perfect crystal gives at first, and nothing of when it yields or breaks. Our DFT code, VASP or ABINIT gives the forces and stresses, and our own scripts fit the constants to them. Outside our DFT code they also relax the atoms, and they correct VASP's stress for its cutoff."}, "notes": ["Our DFT code strained the relaxed crystal, in PBE."], "values": {"bulk_modulus_in_GPa": 78, "shear_modulus_in_GPa": 33, "Young's_modulus_in_GPa": 86}, "structure": {"origin_choice": 2, "cell": {"a": 5.231, "c": 10.822}, "sites": [["Li", "4a", 0, 0.25, 0.125], ["Y", "4b", 0, 0.25, 0.625], ["F", "16f", 0.1656, 0.0325, 0.7944]], "relaxed_in": "PBE", "starting_structure": "a measured one from the Crystallography Open Database"}, "notes_on_the_results": {"notes": ["Elastic constants in GPa (atoms relaxed under strains of about 1%, x along a and y in the plane of a and b): C₁₁ = 117, C₁₂ = 49.3, C₁₃ = 56.5, C₃₃ = 150, C₄₄ = 36.6, C₆₆ = 24.1, C₁₆ = 10.2.", "A polycrystal, by Hill's mean: bulk modulus 77.9 GPa, shear modulus 32.6 GPa, Young's modulus 85.8 GPa, Poisson's ratio 0.32."]}, "run_times": {"this_calculation": ["Our DFT code, PBE relaxation in a fixed cell for the elastic constants, 3 runs (12 atoms, 128 k-points): from 8 s (2 steps) to 68 s (5 steps) on 4 vCPUs (Intel Xeon), summing to 1.9 min.", "Our DFT code, PBE relaxation in a fixed cell for the elastic constants, 2 runs (12 atoms, 128 k-points, 6 steps): 13 to 29 s each on 16 vCPUs (Intel Xeon).", "Together these used 19 vCPU-minutes."]}}